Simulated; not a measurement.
{"formula": "GdScS3", "space_group": "Pnma", "property": "relaxed structure and ground state", "method": {"name": "BLYP", "program": "dft", "in_general": "The crystal is relaxed with density functional theory in a plane-wave PAW code, using BLYP, a GGA functional, with spin. DFT starts from a learned potential's guess (PET-MAD or PET-OMat) where that lies near the starting structure, and from the starting structure too where the guess goes far. A few collinear magnetic orders are tried wherever a moment survives, and the relaxation keeps the starting symmetry unless such an order lowers it. All this is at 0 K, for perfectly ordered crystals, without zero-point energy, spin–orbit coupling, a Hubbard U or long-range dispersion forces."}, "values": {"volume_Å3_per_atom": 22.84, "density_g_per_cm3": 4.34, "formation_energy_eV_per_atom": -2.086, "band_gap_eV": 1.09, "least_direct_gap_eV": 1.09, "magnetic_order": "antiferromagnetic", "net_spin_moment_μB_per_formula_unit": 0.0, "largest_atomic_spin_moment_μB": 6.88}, "structure": {"cell": {"a": 7.125, "b": 9.754, "c": 6.574}, "sites": [["Gd", "4c", 0.0946, 0.25, 0.4622], ["Sc", "4a", 0, 0, 0], ["S", "4c", 0.4528, 0.25, 0.6399], ["S", "8d", 0.1883, 0.5701, 0.6833]], "relaxed_in": "BLYP", "starting_structure": "a measured one from the Crystallography Open Database", "before_relaxation": {"space_group": "Pnma", "cell": {"a": 7.036, "b": 9.457, "c": 6.383}, "sites": [["Gd", "4c", 0.0985, 0.25, 0.4626], ["Sc", "4a", 0, 0, 0], ["S", "4c", 0.4553, 0.25, 0.6385], ["S", "8d", 0.1849, 0.5669, 0.6752]]}}, "measured": ["Measured at an unlisted temperature: a = 7.036 Å, b = 9.457 Å and c = 6.383 Å (Jin et al., Journal of Solid State Chemistry 182, 1075, 2009; COD 1528608). The relaxed volume is 7.6% larger. In the measured cell, the relaxed fractional coordinates put every atom within 0.07 Å of its measured place."], "notes_on_the_results": {"notes": ["Relaxed GdScS₃: space group Pnma, 20 atoms in the primitive cell, 22.84 Å³ per atom, 4.34 g/cm³", "Neighbours: Gd has 8 S (6 at 2.80 to 2.97 and 2 at 3.51 Å) [1 more S at 4.08 Å]. Sc has 6 S (2 at 2.57, 2 at 2.62 and 2 at 2.63 Å) [ScS₆ octahedron]. S1 has 2 Sc at 2.63 Å and 2 Gd at 2.80 and 2.81 Å. S2 has 2 Sc at 2.57 and 2.62 Å and 3 Gd (1 at 2.84, 1 at 2.97 and 1 at 3.51 Å). The shortest Gd–Sc distance is 3.79 Å.", "Formation energy: −2.086 eV per atom, from hcp Gd (space group P6_3/mmc, antiferromagnetic in BLYP, unlike the real metal), hcp Sc (space group P6_3/mmc) and orthorhombic S₈ (space group Fddd).", "Magnetism: undecided, since the lowest states are too close to rank with confidence. One has a net moment of 3.5 μB per formula unit, and the results here are for another, which is antiferromagnetic, with no net moment. Spins are opposed in all of the Gd–Gd pairs at 4.52 Å and in all at 5.08 Å. The spins form alternating (011) layers, 2.3 to 3.1 Å apart. The pairs that S bridges at over 140° are Gd–S–Gd at 6.28 Å (152°), all parallel. The moments within atomic spheres, whose radii are about 0.4 of each atom's shortest bond and so grow with it, are Gd ±6.88 μB.", "This is the lowest state found from 13 collinear starts. On the structure relaxed from parallel spins, rougher runs with fewer k-points give the states these energies in meV per Gd, by the share of Gd–Gd pairs that are opposed: this order (all at 4.52 Å, all at 5.08 Å, all at 5.20 Å and none at 6.28 Å), −1.1; all at 4.52 Å, half at 5.08 Å, all at 5.20 Å and half at 6.28 Å, −1.0; all at 4.52 Å, none at 5.08 Å, all at 5.20 Å and all at 6.28 Å, −0.9; none at 4.52 Å, all at 5.08 Å, none at 5.20 Å and all at 6.28 Å, −0.8; parallel, 0. With the full k-points, and relaxed only where that promised a gain, this state lies 1.0 meV per Gd below parallel spins. This order promised next to none, so its structure is the one to which the parallel start relaxed. The gap depends on the order: in BLYP and on the same k-points, the other state, with a net moment of 3.5 μB per formula unit, has a gap that is 0.05 eV narrower. The list leaves out further states, from −0.8 up.", "Band gap (BLYP): 1.09 eV, direct, at Γ. The conduction bands are as low at the zone-boundary point k = (0.5, 0.5, 0.5), to within 0.01 eV. Here k is in the reciprocal axes of the conventional cell."]}, "run_times": {"this_calculation": ["BLYP single point, 16 runs (spin-polarised): from 24 s (20 atoms, 18 k-points, light settings) to 66 s (40 atoms, 8 k-points, light settings) on 4 vCPUs (Intel Xeon), summing to 10 min.", "BLYP single point, 5 runs (spin-polarised): from 8 s (40 atoms, 9 k-points, light settings) to 2.7 min (20 atoms, 90 k-points) on 16 vCPUs, summing to 4.9 min.", "BLYP relaxation (20 atoms, 24 k-points, spin-polarised, 6 steps): 25 s on 16 vCPUs (Intel Xeon).", "BLYP single point with band energies, 2 runs (20 atoms, 90 k-points, spin-polarised): 31 s (bands at 58 k-points) and 87 s (bands at 29 k-points) on 16 vCPUs.", "Together these used 2.6 vCPU-hours."]}}